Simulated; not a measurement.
{"formula": "W3FeB3", "space_group": "Cmcm", "property": "electric field gradients and quadrupole couplings", "method": {"name": "r²SCAN", "program": "dft", "known_error": "In our tests on 74 crystals, none a known magnet or with a U, 83 quadrupole couplings lay typically 10% from the measured ones, but small ones can be far off, and in four salts with nearly degenerate d orbitals Fe's Mössbauer splittings were mostly 1.6 to 3 times too large."}, "notes": ["The gradients are for atoms at rest. Vzz is the tensor's principal value of largest size. A coupling is the size of eQVzz/h, for the isotope's tabulated quadrupole moment Q (Stone, IAEA, INDC(NDS)-0833, 2021). A site's number counts its element's sites in the structure's order.", "Spin–orbit coupling is left out, which can move the gradients at and beside W. In our tests it moved some heavy elements' by next to nothing, and Bi's in Bi₂Se₃ by over half.", "We haven't compared a gradient at W1 and W2 with measurement, so the known error doesn't cover it.", "The gradients are those of the magnetic state, whose order, uneven filling of the orbitals or slight distortion can give a site a gradient or an asymmetry that the structure's symmetry forbids. Where it makes a site's atoms differ, the largest is given. An NQR line leaves out the hyperfine field of that order, which would split it.", "The remaining notes are on the crystal's structure and ground state.", "r²SCAN puts the magnetic metals Cr, Fe and Co too low in energy beside many of their compounds, so one that has been made can seem unstable, most of all where that element is among its competing phases.", "r²SCAN can give a metal moments that are too large, or that the real one lacks, and can choose the wrong order."], "caution": "Some of these results are doubtful; see the notes after them.", "structure": {"cell": {"a": 3.135, "b": 8.494, "c": 10.868}, "sites": [["W", "4c", 0, 0.0036, 0.25], ["W", "8f", 0, 0.2915, 0.1075], ["Fe", "4a", 0, 0, 0], ["B", "4c", 0, 0.7114, 0.25], ["B", "8f", 0, 0.4089, 0.6059]], "relaxed_in": "r²SCAN", "starting_structure": "a guess, made by putting other elements into another crystal's structure, and relaxing or resizing it with learned potentials"}, "values": {"sites": {"W1": {"Vzz_1e21_V_per_m2": -9.62, "asymmetry": 0.13}, "W2": {"Vzz_1e21_V_per_m2": 6.4, "asymmetry": 0.48}, "Fe": {"Vzz_1e21_V_per_m2": -2.35, "asymmetry": 0.75}, "B1": {"Vzz_1e21_V_per_m2": -0.28, "asymmetry": 0.31, "Vzz_axis": "along a", "isotope": "11B", "quadrupole_coupling_size_MHz": 0.273, "highest_NQR_line_MHz": 0.139}, "B2": {"Vzz_1e21_V_per_m2": -0.47, "asymmetry": 0.69, "Vzz_axis": "along a", "isotope": "11B", "quadrupole_coupling_size_MHz": 0.458, "highest_NQR_line_MHz": 0.247}}}, "ground_state": {"method": "r²SCAN", "program": "dft", "energy_above_hull_meV_per_atom": 5, "magnetic_order": "ferromagnetic"}, "notes_on_the_results": {"notes": ["By Löwdin's projections, B1's p orbital along the axis of Vzz holds 0.94 electrons, and the two across it 0.88 each on average; B2's p orbital along the axis of Vzz holds 0.96 electrons, and the two across it 0.90 each on average. These counts move charge from anions to cations, so they compare only between sites with like neighbours, and to about 0.03 electron. In our tests an imbalance of under 0.2 electron followed the gradient poorly.", "At W1, W2 and Fe, a coarser mesh of k-points may change the gradient by up to a quarter, or by 0.04 × 10²¹ V/m² where it is small."]}, "run_times": {"this_property": ["r²SCAN single point with electric field gradients, 2 runs (14 atoms, spin-polarised): 32 s (648 k-points) and 65 s (1,280 k-points) on 16 vCPUs (AMD EPYC).", "r²SCAN single point (14 atoms, 768 k-points, spin-polarised): 52 s on 16 vCPUs (AMD EPYC).", "Together these used 40 vCPU-minutes."]}}